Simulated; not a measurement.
{"formula": "Ni2Pt6Au", "space_group": "C2/m", "property": "Bader charges", "method": {"name": "r²SCAN, with Bader's analysis of the density", "program": "our DFT code", "known_error": "In our tests on over 100 crystals, our DFT code's and VASP's mean charges of an element differed by 0.01 e in the median, and by about 0.3 e at most, in perchlorates, where our DFT code's match a calculation with all the electrons."}, "notes": ["Sites are numbered by element in the order of the structure's list, and are given only where an element's atoms differ by 0.05 e or more.", "A Bader charge is not an oxidation state: in a salt it's usually smaller, and in an alloy it also counts how the atoms share the space.", "Our own script averages the atoms' charges, and gives any maximum of the density on a bond between two like atoms of a non-metal or metalloid to those atoms.", "Electrons between the atoms, as in an electride, count as an atom's unless the density has a maximum there.", "The values leave out spin–orbit coupling.", "The remaining notes are on the crystal's structure and ground state.", "r²SCAN can give a metal moments that are too large, or that the real one lacks, and can choose the wrong order."], "values": {"mean_charges_e": {"Ni": 0.53, "Pt": -0.16, "Au": -0.08}, "charges_of_unlike_sites_e": {"Pt1": -0.17, "Pt2": -0.1, "Pt3": -0.22}, "mean_basin_volumes_Å3": {"Ni": 10.4, "Pt": 16.1, "Au": 16.0}}, "structure": {"cell": {"a": 13.68, "b": 2.753, "c": 9.349, "beta": 130.73}, "sites": [["Ni", "4i", 0.3319, 0, 0.6605], ["Pt", "4i", 0.0278, 0, 0.7328], ["Pt", "4i", 0.2961, 0, 0.9241], ["Pt", "4i", 0.3578, 0, 0.4073], ["Au", "2a", 0, 0, 0]], "relaxed_in": "r²SCAN", "starting_structure": "a calculated one from the Alexandria database"}, "ground_state": {"method": "r²SCAN", "program": "our DFT code", "energy_above_hull_meV_per_atom": 55, "magnetic_order": "antiferromagnetic"}, "run_times": {"this_property": ["Our DFT code, r²SCAN single point with Bader charges (18 atoms, 384 k-points, spin-polarised): 54 s on 16 vCPUs (AMD EPYC)."]}}